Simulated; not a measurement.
{"formula": "Cu2PdSi", "space_group": "Cmcm", "property": "band gap", "method": {"name": "HSE06, without phonons or spin–orbit coupling", "program": "dft", "known_error": "In our tests HSE06 closed several narrow gaps, of up to 0.3 eV, and an optical one of 0.75 eV. A zero can also be false where the real crystal has a lower symmetry."}, "values": {"band_gap_eV": 0.0}, "structure": {"cell": {"a": 2.96, "b": 8.924, "c": 7.711}, "sites": [["Cu", "8f", 0, 0.1369, 0.03], ["Pd", "4c", 0, 0.4606, 0.25], ["Si", "4c", 0, 0.7398, 0.25]], "relaxed_in": "r²SCAN", "starting_structure": "a calculated one from the Alexandria database"}, "ground_state": {"method": "r²SCAN", "program": "dft", "energy_above_hull_meV_per_atom": 74, "band_gap_eV": 0.0, "magnetic_order": "none"}, "run_times": {"this_property": ["HSE06 single point with band energies (8 atoms, 162 k-points, bands at 8 k-points): 20 s on 16 vCPUs (AMD EPYC)."]}}